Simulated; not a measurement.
{"formula": "ZrTiSnC", "space_group": "P-3m1", "property": "plasma frequency and Fermi velocity", "method": {"name": "r²SCAN", "program": "The DFT code and BoltzTraP2 26.3.1", "known_error": "In our tests on 28 metals, its plasma frequencies missed the measured ones by 13% in the median and were mostly too high, most of all in the magnets Fe and FeSn, at 1.7 and 2.6 times the measured."}, "notes": ["BoltzTraP2 interpolated the bands from 1264 irreducible k-points. The sums over the Fermi surface are at 300 K, without spin–orbit coupling. The plasma frequency is Drude's, unscreened. All electrons are taken to have one mean free path λ, which isn't calculated. Correlations that make electrons heavier are left out."], "values": {"plasma_frequency_eV": 4.03, "rms_fermi_velocity_1e5_m_per_s": 4.91, "resistivity_times_mean_free_path_1e-16_ohm_m2": 17.5, "lowest_plasma_frequency_eV": 2.11, "highest_plasma_frequency_eV": 4.7, "resistivity_times_mean_free_path_along_best_axis_1e-16_ohm_m2": 13.0, "resistivity_times_mean_free_path_along_worst_axis_1e-16_ohm_m2": 57.5}, "structure": {"cell": {"a": 3.262, "c": 14.303}, "sites": [["Zr", "2d", "1/3", "2/3", 0.0905], ["Ti", "2d", "1/3", "2/3", 0.4242], ["Sn", "2d", "1/3", "2/3", 0.7365], ["C", "1a", 0, 0, 0], ["C", "1b", 0, 0, 0.5]], "relaxed_in": "r²SCAN", "starting_structure": "a calculated one from the Open Quantum Materials Database"}, "ground_state": {"method": "r²SCAN", "program": "dft", "energy_above_hull_meV_per_atom": 30, "magnetic_order": "none"}, "notes_on_the_results": {"notes": ["The plasma frequency is 4.70 eV in the ab plane and 2.11 along c, with a root mean square of 4.03. On their own k-mesh, these sums have 0.42 states per eV and atom at the Fermi level.", "The resistivity times λ is 13.0 × 10⁻¹⁶ Ω m² in the ab plane and 57.5 along c, with a harmonic mean of 17.5."]}, "run_times": {"this_property": ["r²SCAN single point with band energies (8 atoms, 432 k-points, bands at 88 k-points): 18 s on 4 vCPUs (AMD EPYC).", "r²SCAN single point with band energies, 6 runs (8 atoms, 432 k-points): from 6 s (bands at 198 k-points) to 18 s (bands at 1,264 k-points) on 16 vCPUs (AMD EPYC), summing to 67 s.", "BoltzTraP2, band interpolation and Boltzmann transport, 4 runs (8 atoms, 7 bands): from 7 s (88 irreducible k-points) to 15 s (1,264 irreducible k-points) on 4 vCPUs (Intel Xeon), summing to 38 s.", "Together these used 22 vCPU-minutes."]}}